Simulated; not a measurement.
{"formula": "Ti2Ir2BiAs", "space_group": "Pm", "property": "point defect", "of": {"defect": "interstitial H"}, "method": {"name": "HSE06 supercell at one k-point, with the atoms held where r²SCAN left them after a search in PBEsol, and corrected for its size", "program": "VASP 6.6.1, with our DFT code for the band gap and the permittivities, and pydefect 0.10.1 for the correction", "known_error": "Hydrogen's levels were 0.09 eV from measured ones on average in eight semiconductors."}, "notes": ["Only its likeliest places were calculated, so a lower one may have been missed. Only the nearest neighbours are listed, so longer bonds may be left out.", "The remaining notes are on the crystal's structure and ground state.", "With spin–orbit coupling a gap in r²SCAN is usually too narrow, so it needn't be nearer the real one than the gap without."], "caution": "Some of these results are doubtful; see the notes after them.", "structure": {"cell": {"a": 10.539, "b": 4.289, "c": 10.606, "beta": 109.55}, "sites": [["Ti", "1a", 0, 0, 0], ["Ti", "1a", 0.2403, 0, 0.7553], ["Ti", "1a", 0.489, 0, 0.5099], ["Ti", "1a", 0.748, 0, 0.2739], ["Ti", "1b", 0.1194, 0.5, 0.3985], ["Ti", "1b", 0.3729, 0.5, 0.1353], ["Ti", "1b", 0.6128, 0.5, 0.8787], ["Ti", "1b", 0.8736, 0.5, 0.635], ["Ir", "1a", 0.0018, 0, 0.7563], ["Ir", "1a", 0.238, 0, 0.5174], ["Ir", "1a", 0.5071, 0, 0.2729], ["Ir", "1a", 0.7437, 0, 0.0078], ["Ir", "1b", 0.1239, 0.5, 0.1172], ["Ir", "1b", 0.3595, 0.5, 0.8732], ["Ir", "1b", 0.604, 0.5, 0.6242], ["Ir", "1b", 0.8728, 0.5, 0.4009], ["Bi", "1a", 0.2441, 0, 0.2622], ["Bi", "1a", 0.4926, 0, 0.0118], ["Bi", "1a", 0.7433, 0, 0.7555], ["Bi", "1b", 0.8746, 0.5, 0.1407], ["As", "1a", 0.9938, 0, 0.5134], ["As", "1b", 0.1202, 0.5, 0.8783], ["As", "1b", 0.3651, 0.5, 0.6342], ["As", "1b", 0.6203, 0.5, 0.39]], "relaxed_in": "r²SCAN", "starting_structure": "a calculated one from the Open Quantum Materials Database"}, "values": {"host_band_gap_eV": 1.24, "stable_charges": [1, -1], "transition_levels": [{"charges": "+1/-1", "above_valence_band_eV": 1.02, "below_conduction_band_eV": 0.22}]}, "ground_state": {"method": "r²SCAN", "program": "our DFT code", "energy_above_hull_meV_per_atom": 69, "magnetic_order": "none"}, "notes_on_the_results": {"notes": ["Charges from +1 to −3 were calculated, in a supercell of 72 atoms whose images lie 10.5 Å apart. There, at one mean-value k-point, away from Γ, VASP relaxed 21 defect structures with PBEsol, and then, with r²SCAN, the best at each charge that the defect held. A relaxation stops, often at its first step in the second functional, once it is predicted to gain under 4 meV more in the first or 8 meV in the second, and that gain is counted. One that runs out of steps may have up to 50 meV left. The size correction (after Kumagai and Oba) uses a static permittivity of 27.", "VASP then ran HSE06 on four of the defect's structures and on the perfect cell, with the atoms held. Those are the states that were stable in r²SCAN or might become so, and the hybrid hasn't tested any other charge. The valence-band top is the perfect cell's highest level, moved by r²SCAN's step from its k-point to the true top, and the gap of 1.2 eV is HSE06's by our DFT code. These values leave out spin–orbit coupling, which narrows the ground state's gap by 0.12 eV.", "As the Fermi level rises through the gap, the defect's charge goes from +1 to −1. (+1/−1) lies 1.02 eV above the valence-band top and 0.22 eV below the conduction-band bottom. It takes more than one electron at once (negative U), and there the charge 0 lies 0.22 eV higher by a hydrogen-like estimate.", "Counting from the valence-band top, the study from r²SCAN's energies, in the same gap, has (+1/−1) at 1.01 eV.", "At a charge of +1, it has 1 Ir at 1.62 Å. At a charge of −1, it has 1 Ti at 1.70 Å.", "At a charge of 0, HSE06 leaves a force of 1.2 eV/Å, net of any in the perfect cell, on an atom of a localised state that misses being stable by 0.25 eV, so that state might gain up to some tenths of an eV by relaxing.", "The remaining notes are on the crystal's structure and ground state.", "The ground state's band edges weren't searched for again with spin–orbit coupling, so its gap with that may be too wide.", "Spin–orbit coupling narrows the gap in r²SCAN little, if at all. In our tests on such compounds of Pb, Bi or Po, that gap was typically 20 to 30% narrower than HSE06's, which may itself be too wide."]}, "run_times": {"this_property": ["Our DFT code, r²SCAN single point (24 atoms, 24 k-points): 58 s on 4 vCPUs (Intel Xeon).", "Our DFT code, HSE06 single point with band energies (24 atoms, 48 k-points, bands at 1 k-point): 7.2 min on 32 vCPUs (Intel Xeon).", "Our DFT code, r²SCAN single point with band energies (24 atoms, 48 k-points, bands at 4 k-points): 12 s on 16 vCPUs (AMD EPYC).", "Our DFT code, r²SCAN DFPT Γ-point phonons, permittivity and Born charges with their ground state (24 atoms, 63 k-points, 250-point k-mesh for the density and further k-points of its own for the field's response): 12 min on 16 vCPUs (AMD EPYC).", "pydefect, finite-size charge corrections, 26 runs: 2 to 4 s each on 4 vCPUs, summing to 80 s.", "Its runs, timed or not, include those on the perfect crystal, and the semilocal search for the defect's structures."]}}